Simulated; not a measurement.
{"formula": "MgCoSb", "space_group": "P4/nmm", "property": "plasma frequency and Fermi velocity", "method": {"name": "r²SCAN", "program": "The DFT code and BoltzTraP2 26.3.1", "known_error": "In our tests on 28 metals, its plasma frequencies missed the measured ones by 13% in the median and were mostly too high, most of all in the magnets Fe and FeSn, at 1.7 and 2.6 times the measured."}, "notes": ["BoltzTraP2 interpolated the bands from 105 irreducible k-points. The sums over the Fermi surface are at 300 K, without spin–orbit coupling. The plasma frequency is Drude's, unscreened. All electrons are taken to have one mean free path λ, which isn't calculated. Correlations that make electrons heavier are left out.", "These are the figures of the magnetic order that is given, and can change much with that order.", "The remaining notes are on the crystal's structure and ground state.", "r²SCAN puts the magnetic metals Cr, Fe and Co too low in energy beside many of their compounds, so one that has been made can seem unstable, most of all where that element is among its competing phases.", "r²SCAN can give a metal moments that are too large, or that the real one lacks, and can choose the wrong order."], "structure": {"origin_choice": 2, "cell": {"a": 4.219, "c": 6.126}, "sites": [["Mg", "2c", 0.25, 0.25, 0.2795], ["Co", "2a", 0.75, 0.25, 0], ["Sb", "2c", 0.25, 0.25, 0.7568]], "relaxed_in": "r²SCAN", "starting_structure": "a calculated one from the Alexandria database"}, "values": {"plasma_frequency_eV": 3.03, "rms_fermi_velocity_1e5_m_per_s": 3.83, "resistivity_times_mean_free_path_1e-16_ohm_m2": 21.4, "lowest_plasma_frequency_eV": 1.42, "highest_plasma_frequency_eV": 3.57, "resistivity_times_mean_free_path_along_best_axis_1e-16_ohm_m2": 15.9, "resistivity_times_mean_free_path_along_worst_axis_1e-16_ohm_m2": 69.3}, "ground_state": {"method": "r²SCAN", "program": "dft", "energy_above_hull_meV_per_atom": 97, "magnetic_order": "antiferromagnetic"}, "notes_on_the_results": {"notes": ["The plasma frequency is 3.57 eV in the ab plane and 1.42 along c, with a root mean square of 3.03. On their own k-mesh, these sums have 0.43 states per eV and atom at the Fermi level.", "The resistivity times λ is 15.9 × 10⁻¹⁶ Ω m² in the ab plane and 69.3 along c, with a harmonic mean of 21.4."]}, "run_times": {"this_property": ["r²SCAN single point with band energies, 3 runs (12 atoms, 392 k-points, spin-polarised): from 13 s (bands at 45 k-points) to 40 s (bands at 320 k-points) on 16 vCPUs (AMD EPYC), summing to 74 s.", "BoltzTraP2, band interpolation and Boltzmann transport, 2 runs (12 atoms, 14 bands): 4 s (45 irreducible k-points) and 4 s (105 irreducible k-points) on 4 vCPUs (AMD EPYC).", "Together these used 20 vCPU-minutes."]}}